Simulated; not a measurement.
{"film": "amorphous InGaZnO₄ of low density (4.75 g/cm³)", "defect": "one F in place of an O", "series": "F atoms in place of O in amorphous InGaZnO₄ of low density (4.75 g/cm³), from site to site", "method": "Plane-wave PAW DFT in our DFT code, at the one k-point (¼, ¼, ¼) and at the film's own fixed lattice. r²SCAN found the structures, with the middle of a smooth cutoff at 330 eV in the searches and then at 540 eV. HSE06, DD-PBE0 and HISS are single points at those structures, at 510 eV. DD-PBE0 has 1/ε∞ = 0.337 of exact exchange, by the film's calculated ε∞, and HISS is a double range-separated hybrid. An even number of electrons was relaxed without spin, and then tested for a lower magnetic state in r²SCAN, but not in the hybrids. \"HSE06, relaxed\" is no single point, but has each structure converged again in HSE06. At each charge DFT relaxed starting structures about the site. Where a first round of those gave a form of the wanted sort, with an even number of electrons, a learned potential proposed more. The lowest form of that sort was taken, which needn't be the lowest in the cell. Where hops were searched, it then settled, step by step, into any lower minimum that it reaches with its charge kept, either over less than 0.2 eV or, if that minimum is no hop away, by a way no higher than its lowest hop. The film wasn't annealed about it. At +1 it's the ion F⁻ at the chosen O's site, or within 2.5 Å of it. At −1, r²SCAN searched for a form that traps two further electrons on metals, of which one lies within 4.2 Å of that site or of the ion. Where there is none, or the level (+1/−1) lies over the conduction edge, it's a shallow donor as far as this search shows, and any such trap is at most metastable. Its starts had the ion at or beside its site, so that form and level are for an ion that has had no time to diffuse away. Parting into a neutral vacancy and a distant ion is often lower, and is estimated apart, where both were calculated. That adds the vacancy's formation energy to that of the added ion that is its cell's lowest in r²SCAN, with no interaction or barrier. Charge 0 wasn't searched, since all three traps of one electron that we tested gave it to the band in a larger cell. A formation energy has the Fermi level at the same method's conduction edge, counts F from ½F₂ and O from ½O₂ at rest, and has Kumagai and Oba's correction for a charge's images. A level (q/q′) is the Fermi level at which those charges' lowest forms tie. Unless they say otherwise, levels are counted from the same method's conduction edge in the perfect cell, with its atoms at rest, so a positive one is in the band. The valence edge is that cell's highest filled level, and a level under it means that the holes would rather be in the band. Two charges' forms may lie at different places, and what is calculated from both then includes the energy of that move. The edges are from a 2×2×2 mesh through Γ. Electrons that spread over more than a quarter of the atoms are the band's, and give no value. Atoms' charges and spins, lengths and harmonic wavenumbers are r²SCAN's, the last with all but the defect's own atoms held. A free energy adds the ideal gases, those atoms' modes and an O₂'s spin states, less the chosen O's three modes for each O of the film that those atoms include or replace, and no other change in the film's vibrations or edges. To see whether the glass itself had relaxed, each of r²SCAN's forms was undone and relaxed, which can miss a gain. A form one hop away wasn't, and may include one. It's the end of a hop that was recorded, and others may end lower. In, Ga and Zn count as bonded to O, F or N within 2.65, 2.35 and 2.5 Å, and to Cl within 0.35 more. Two anions are bonded within 2.1 Å, or 2.3 with Cl. A metal's count of O leaves out an added O₂. Its bond to O is broken or made if it passes that length by 0.15 Å on both sides. Coordinates are in Å from the middle of the defect's anions, or from the O that has most of a lone hole, as are a form's distances to the chosen site and to other forms. The film's change leaves out any atom that is added or taken out, with its bonds.", "film's_making": "The film is modelled by 8 cubic, periodic and stoichiometric cells of 168 atoms, with no surface and no hydrogen of their own. A learned potential cooled each from a melt, at 10 K/ps from 1,900 to 700 K, in a swollen box that it then released, which left it less dense, with wider voids. r²SCAN relaxed the cells to zero pressure, though a cube keeps a shear stress of about 1 GPa, and aged them: it put a vacancy (neutral, and +2) or a proton at each O, or a hydride beside each metal atom, relaxed, undid that and relaxed again, and kept any form that was over 0.04 eV lower with no O–O or metal–metal bond. A wider search can still find lower ones. A sputtered or ALD film isn't made so, and its structure may differ.", "known_errors": "At 30 sites of ten such defects in three compositions, r²SCAN's search was repeated with up to twice the starts and other random shakes. Of their 55 forms, 51 kept their energy within 0.05 eV. The other four differed by 0.3 to 0.5 eV (20 to 35% of r²SCAN's mean gap), two each way, so a search can miss a lower form. The two that fell were among the five traps beside F or Cl, so the level (+1/−1) may well be too high, there by 0.15 eV. In cells four times as large, relaxed again in r²SCAN at the lower cutoff and with no new search, 55 formation energies moved by 0.13 eV, and 39 levels by 0.12 (root mean squares; both about 9% of that gap). Those of charged added O, of two holes and of two trapped electrons moved by up to 0.5. At the same structures, 16 r²SCAN levels differed in VASP by 0.04 eV, and 47 formation energies by 0.08 (root mean squares; 3 and 6% of that gap). From each method's conduction edge, 27 two-electron levels of added O, and of N, F or Cl in an O's place, lay on average 0.60 eV higher in r²SCAN than in the RPA with G₀W₀'s edge, and 0.42 higher in HSE06 (20 and 14% of G₀W₀'s gap). DD-PBE0's and HISS's differed from the RPA's by 2 and 4% of it (root mean squares).", "lab_check": "No energy or level of this defect in an amorphous film was compared with a measurement, so those and their trends with composition are unchecked. In crystals, the enthalpies of making ZnF₂ and GaF₃ from their metals' oxides and F₂, with O₂ given off, were compared with measured ones, at 298 K and with r²SCAN's harmonic modes. HSE06's were 2.5% off (0.05 eV for each F; a root mean square), within our bar of 0.2 eV, r²SCAN's and DD-PBE0's 3%, and HISS's 6%. In crystalline In₂O₃ and ZnO, r²SCAN's search found no form that traps further electrons. That agrees with measured films of In₂O₃ and (Mg,Zn)O, in which F is a shallow donor, though most of their F gives no carrier. HSE06's gap of amorphous InGaZnO₄ is 21% under measured ones, and DD-PBE0's and HISS's are 8 to 9% over.", "cell": {"atoms": "In24 Ga24 Zn24 O96", "side_Å": 13.92, "film's_density_g/cm³": 4.75}, "site": "cell 1, site 149 (In2Zn), an O that was chosen at random, apart from its cell's others, though its defect then led to a lower form of the cell", "that_O_in_the_perfect_film": {"its_metals_(and_how_many_O_each_has)": "Zn at 1.94 Å (3 O), In at 2.03 Å (4 O), In at 2.22 Å (6 O)", "Bader_charge_e": -1.26, "electron's_potential_energy_over_the_mean_at_O_eV": 0.19, "atoms_within_3.5_Å_of_it_xyz": "O 0.00 0.00 0.00; Zn 0.74 1.73 -0.45; In 0.35 -0.96 -1.76; In -1.35 -1.66 0.60; O -2.81 -0.38 -0.60; O -0.18 -2.82 -0.97; Ga -2.17 1.14 -1.78; O -1.36 -0.33 -2.78; O 2.00 1.71 -1.89; O -2.44 -0.78 2.17; O 0.15 3.36 0.18; O -2.49 2.29 -0.30"}, "cell's_gap_eV": {"r²SCAN": 1.28, "HSE06": 2.36, "DD-PBE0": 3.88, "HISS": 3.16, "HSE06, relaxed": 2.41}, "calculated_static_permittivity_in_the_correction": 8.0, "charges": [{"charge": "+1", "starting_structures": "26, of which 1 went to another place or bonding", "it_is": "a fluoride ion", "its_anions": [{"atom": "F", "its_metals_(and_how_many_O_each_has)": "In at 2.09 Å (4 O), In at 2.18 Å (5 O)", "Bader_charge_e": -0.76}], "from_the_chosen_site_Å": 0.46, "film's_change": {"furthest_move": "Zn by 1.28 Å", "move_over_0.5_Å": "2 Zn, 2 O and 1 In", "bonds_broken": "1 In–O and 1 Zn–O", "bonds_made": "1 In–O and 2 Zn–O"}, "atoms_within_3.5_Å_xyz": "F 0.00 0.00 0.00; In 0.47 -0.45 -1.99; In -1.48 -1.58 0.18; O -0.17 -2.43 -1.38; O -2.73 -0.12 -0.98; O 1.60 1.34 -2.25; O -2.51 -0.63 1.75; O -0.07 -2.89 1.52; O -1.29 0.00 -3.10; Ga -2.16 1.47 -2.24; Zn 1.53 2.86 -1.22", "its_own_atoms'_wavenumbers_cm⁻¹": [393, 318, 143], "formation_energy_eV": {"r²SCAN": -1.71, "HSE06": -1.57, "DD-PBE0": -0.98, "HISS": -1.26, "HSE06, relaxed": -1.55}, "of_which_the_images'_correction_in_r²SCAN_eV": 0.13, "to_add_for_a_free_energy_eV": {"against": "1 bar of F₂ and 0.2 bar of O₂", "100 °C": -0.05}}, {"charge": "−1", "starting_structures": "36, of which 21 shared their charge with a band, or had no bond to hold it and 1 trapped their charge on other atoms", "it_is": "a fluoride ion, with two electrons trapped near it", "its_anions": [{"atom": "F", "its_metals_(and_how_many_O_each_has)": "Zn at 2.01 Å (3 O), In at 2.16 Å (2 O)", "Bader_charge_e": -0.79}], "trapped_electrons": {"of_the_highest_filled_level": "In with 2 O has 20% (and gains 0.76 e), In with 4 O has 10% (and gains 0.31 e)", "closest_of_those_metals": "In–In at 2.80 Å, against 3.00 in the perfect film"}, "from_the_chosen_site_Å": 3.34, "film's_change": {"furthest_move": "In by 1.30 Å", "move_over_0.5_Å": "2 In, 3 Zn and 3 O", "bonds_broken": "4 In–O and 1 Zn–O", "bonds_made": "2 In–O and 2 Zn–O"}, "atoms_within_3.5_Å_xyz": "F 0.00 0.00 0.00; Zn 0.10 -1.93 0.55; In -0.99 -0.26 -1.90; O -0.45 -2.31 -1.30; O -1.70 -1.92 1.47; O -2.87 0.08 -1.04; O 0.49 -0.32 3.19; In -1.64 -0.32 2.83; O 1.42 -2.66 1.69", "its_own_atoms'_wavenumbers_cm⁻¹": [340, 301, 134], "trapped_electrons'_Kohn–Sham_level_from_the_conduction_edge_eV": {"r²SCAN": -0.93, "HSE06": -1.63, "DD-PBE0": -2.96, "HISS": -2.19, "HSE06, relaxed": -1.68}, "formation_energy_eV": {"r²SCAN": -0.38, "HSE06": -0.76, "DD-PBE0": -1.26, "HISS": -0.88, "HSE06, relaxed": -0.79}, "of_which_the_images'_correction_in_r²SCAN_eV": 0.14, "to_add_for_a_free_energy_eV": {"against": "1 bar of F₂ and 0.2 bar of O₂"}}], "between_the_charges'_forms_in_r²SCAN_Å": {"+1 and −1": 2.9}, "levels_from_the_conduction_edge_eV": {"(+1/−1)": {"r²SCAN": 0.66, "HSE06": 0.41, "DD-PBE0": -0.14, "HISS": 0.19, "HSE06, relaxed": 0.38}}, "stablest_of_these_charges_at_the_conduction_edge,_before_any_hop": {"r²SCAN": "+1", "HSE06": "+1", "DD-PBE0": "−1", "HISS": "+1", "HSE06, relaxed": "+1"}, "those_methods_agree_on_it": false, "notes": ["Adding this defect and undoing it lowered the cell by 1.95 eV in r²SCAN, so the search began again from the lower cell, in which the chosen O may have moved, and all values are counted from that.", "At charge −1 the ion lies 3.3 Å from its site, so that form may be better seen as an added ion near a neutral vacancy.", "In r²SCAN, HSE06, HISS and relaxed HSE06 it's a shallow donor here, unless the ion can leave its site behind, and this form at −1 is at most metastable."], "note_on_the_runs": "A run of rough relaxations has up to four, with the time of all and the steps of the longest.", "run_times": ["rough r²SCAN relaxations of a search, in our DFT code, 67 runs (168 atoms): 105 to 3,165 s each on 4 vCPUs (AMD EPYC, AMD EPYC 9755, Intel Xeon).", "relaxations with a learned potential, and not DFT, 2 runs (168 atoms): 6 to 7 s each on one shared H100.", "r²SCAN relaxation and single point, in our DFT code, 5 runs (168 atoms): 229 to 572 s each on 8 vCPUs (AMD EPYC, AMD EPYC 9755, Intel Xeon).", "single points in HSE06, DD-PBE0, HISS, with the search for lower states, in our DFT code, 5 runs (168 atoms): 41 to 59 s each on one H100.", "HSE06 relaxation and single point, in our DFT code, 5 runs (168 atoms): 26 to 35 s each on one H100.", "r²SCAN force constants by finite differences, in our DFT code, 6 runs (168 atoms): 225 to 703 s each on 8 vCPUs (AMD EPYC, AMD EPYC 9755, Intel Xeon).", "the molecule F₂ in each method, with its modes, in our DFT code (2 atoms): 210 s on 8 vCPUs (Intel Xeon).", "the molecule O₂ in each method, in our DFT code (2 atoms): 75 s on one H200.", "rough r²SCAN relaxations of a search, in our DFT code (168 atoms): 8 s on one H200.", "single points in r²SCAN, HSE06, DD-PBE0, HISS, with the search for lower states, in our DFT code (168 atoms): 156 s on one H100.", "single points in HSE06, with the search for lower states, in our DFT code (168 atoms): 49 s on one H100.", "r²SCAN relaxation and single point, in our DFT code (168 atoms): 14 s on one H200."]}